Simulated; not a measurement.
{"formula": "RbH2PO3", "space_group": "P2_1/c", "property": "point defect", "of": {"defect": "K on Rb's site", "site": ["Rb", "4e", 0.0531, 0.0192, 0.2305]}, "method": {"name": "r²SCAN supercell at one k-point, searched from several starting structures in PBEsol, corrected for its size, and set against HSE06's band edges", "program": "VASP 6.6.1, with our DFT code for the band edges and the permittivity, and pydefect 0.10.1 for the correction"}, "notes": ["An electron that might trap itself beside it wasn't sought. Only the nearest neighbours are listed, so longer bonds may be left out.", "The remaining notes are on the crystal's structure and ground state.", "The gap in r²SCAN is typically 20 to 30% too narrow, by our tests."], "caution": "Some of these results are doubtful; see the notes after them.", "values": {"stable_charges": null, "transition_levels": null, "formation_energy_with_fermi_level_at_valence_band_top_eV": null, "formation_energy_with_fermi_level_in_mid_gap_eV": null}, "structure": {"cell": {"a": 7.547, "b": 8.695, "c": 12.535, "beta": 102.59}, "sites": [["Rb", "4e", 0.0531, 0.0192, 0.2305], ["Rb", "4e", 0.3992, 0.2408, 0.4875], ["H", "4e", 0.1945, 0.5906, 0.0187], ["H", "4e", 0.2676, 0.5916, 0.5487], ["H", "4e", 0.2357, 0.1505, 0.6931], ["H", "4e", 0.3704, 0.6384, 0.2444], ["P", "4e", 0.0719, 0.715, 0.0027], ["P", "4e", 0.4738, 0.5022, 0.2529], ["O", "4e", -0.0008, 0.7368, 0.1036], ["O", "4e", 0.062, 0.1891, 0.604], ["O", "4e", 0.1943, 0.6436, 0.4815], ["O", "4e", 0.3297, 0.1291, 0.7612], ["O", "4e", 0.395, 0.0052, 0.1374], ["O", "4e", 0.4497, 0.5149, 0.847]], "relaxed_in": "r²SCAN", "starting_structure": "a measured one from the Crystallography Open Database"}, "ground_state": {"method": "r²SCAN", "program": "our DFT code", "energy_above_hull_meV_per_atom": 4, "magnetic_order": "none"}, "notes_on_the_results": {"notes": ["Charges from +2 to −2 were calculated, in a supercell of 112 atoms whose images lie 11.5 Å apart. There, at one mean-value k-point, away from Γ, VASP relaxed 17 defect structures with PBEsol, and then, with r²SCAN, the best at each charge that the defect held. A relaxation stops, often at its first step in the second functional, once it is predicted to gain under 4 meV more in the first or 8 meV in the second, and that gain is counted. One that runs out of steps may have up to 50 meV left. The size correction (after Kumagai and Oba) uses a static permittivity of 4.7 to 5.6 by axis. Of two sites it is on the one that is lowest at a charge of 0, by 0.01 eV in PBEsol. Its other charges were started only there, and on another site its levels may differ.", "The band edges are HSE06's, by our DFT code, 8.1 eV apart. Aligned by the mean electrostatic potential, HSE06's valence-band top lies 0.77 eV below r²SCAN's, and its conduction-band bottom 0.25 eV above r²SCAN's, whose gap is 7.08 eV with the supercell's settings. Unless it is said below, a deep level stays put while those edges move, so its depth changes by that edge's shift.", "The defect's levels aren't settled, since at a charge of −2 the whole cell rearranged. Started from the same rearrangement, the perfect supercell gains nothing that matters in PBEsol, so the rearrangement is the defect's own, and reaches too far for this cell.", "The study goes on without counting those runs of the defect, so none of the numbers below is settled. As the Fermi level rises through the gap, the defect's charge goes from +1 to 0, then −1. (+1/0) lies 1.66 eV above the valence-band top and 6.44 eV below the conduction-band bottom: its hole traps itself on a pair of O that were 2.57 Å apart. That comes from the closed shell's own orbital, counted from the band edge, which avoids the self-interaction that spreads such a carrier. This level moves with that edge, so HSE06's shift is no part of its depth. This study doesn't try the perfect crystal, which may trap a hole as deeply by itself. (0/−1) lies 7.82 eV above the valence-band top and 0.28 eV below the conduction-band bottom.", "At a charge of 0, it has 8 O at 2.81 to 3.12 Å, 4 H at 2.88 to 3.49 Å and 1 P at 3.47 Å, where Rb had 8 O at 2.90 to 3.19 Å, 4 H at 2.96 to 3.44 Å and 1 P at 3.53 Å. At a charge of −1, with one unpaired electron and 67% of the atoms' spin on three Rb and one P, it has 8 O at 2.68 to 3.11 Å, 4 H at 2.89 to 3.57 Å and 1 P at 3.47 Å, where Rb had 8 O at 2.90 to 3.19 Å, 4 H at 2.96 to 3.44 Å and 1 P at 3.53 Å, and 2 O atoms have moved 0.7 to 0.8 Å off their sites. At a charge of +1 the defect has the trapped hole. It is shared by two O, which close from 2.57 to 2.34 Å and hold 56% and 34% of its orbital. Another bond of 1.52 Å, between one H and one O, shortens by 0.50 Å. Farther out, one H at 2.74 Å moves most, by 0.80 Å.", "Formation energy, not settled: 0.04 eV with the Fermi level in mid-gap (−1.62 eV at the valence-band top and −0.24 eV at the conduction-band bottom), with chemical potentials, counted from the elements at 0 K, of −1.98 eV for K and −1.93 eV for Rb, in equilibrium with solid PH₃ from our own calculations, solid Rb₂HPO₃ (structure by analogy), solid RbH₂PO₄ from the Materials Project, solid RbPO₃ from the Materials Project and solid K₂HPO₄. By these energies the crystal can't form from H₂ and O₂ at 1000 K and 1 bar (−0.71 eV for H and −1.10 eV for O), so, of the growths that its competing phases allow, the one that needs the least of those gases is taken, whether or not it is the best. Where the energy is below zero, the defect would form until it had moved the Fermi level. These energies put the crystal 4 meV per atom above its competing phases of other formulas, which is within the functional's error, so it is taken as level with them, which narrows the chemical potentials' range or fixes them.", "At a charge of +1 the defect can capture an electron from the conduction-band bottom, which frees 6.44 eV. Its luminescence isn't settled, since its levels aren't, so these numbers are only for information. The atoms then move, by 5.1 amu^½ Å in mass-weighted distance, and give 1.70 eV to phonons, so the emission peaks at 4.74 eV. Of that relaxation, 0.38 eV is the correction for the cell's size, mostly for the ions' polarisation beyond it. The motion and its forces are only those within the cell. By the forces that set off that motion, the phonons' mean energy is 92 meV, and so the Huang–Rhys factor is 18. That makes the band 0.93 eV wide at half its height in the cold, and 0.96 eV at 300 K. The two states' parabolas cross 3.3 eV up, which is the classical barrier to capture without light. Any error in HSE06's gap passes into these energies.", "At a charge of −2 at least one starting structure didn't settle, or rearranged the whole cell, and is left out.", "These further numbers aren't settled. Another state at a charge of −2 isn't counted, since the whole cell rearranged. If it is counted, then by r²SCAN's own states, at 0, −1 and −2, without the trapped one, (0/−2) lies 1.58 eV below the conduction-band bottom."], "on_the_method": {"known_error": "This sort of defect wasn't checked systematically, but donors' levels deeper than 0.1 eV were 0.4 eV from measured ones on average, and anion vacancies' 0.6 eV; formation energies were 0.5 eV off for Schottky and Frenkel pairs, nearly all in halides, and a like calculation of neutral oxygen vacancies was 0.8 eV off."}}, "run_times": {"this_property": ["Our DFT code, r²SCAN single point (56 atoms, 12 k-points): 10 s on 16 vCPUs (AMD EPYC).", "Our DFT code, HSE06 single point with band energies (56 atoms, 12 k-points, bands at 2 k-points): 3.8 min on 32 vCPUs (AMD EPYC).", "Our DFT code, r²SCAN single point with band energies (56 atoms, 24 k-points, bands at 4 k-points): 12 s on 16 vCPUs (AMD EPYC).", "Our DFT code, r²SCAN DFPT Γ-point phonons, permittivity and Born charges with their ground state (56 atoms, 12 k-points, further k-points of its own for the field's response): 2.8 min on 16 vCPUs (AMD EPYC).", "pydefect, finite-size charge corrections, 24 runs: 2 to 4 s each on 4 vCPUs, summing to 68 s.", "Its runs, timed or not, include those on the perfect crystal, and any on an element, but not those behind its hull of competing phases."]}}